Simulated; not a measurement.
{"formula": "SnTe", "space_group": "R3m", "property": "Mössbauer parameters", "of": {"nucleus": "119Sn"}, "method": {"name": "r²SCAN+rVV10", "program": "dft", "known_error": "In our tests its isomer shifts missed 27 measured ones by 0.12 mm/s on average, and its splittings were typically a quarter off, and too large for tin(II)."}, "notes": ["The parameters are for atoms at rest. Velocities are for the γ ray of 23.87 keV. The splitting has the sign of eQVzz, for the excited level's tabulated quadrupole moment Q of −132 mb (Stone, IAEA, INDC(NDS)-0833, 2021).", "The isomer shift is against CaSnO₃ or SnO₂, from the density at the nucleus by a straight line that is fitted to the measured shifts of 27 sites. How well it ranks similar crystals hasn't been tested.", "Spin–orbit coupling is left out, which can move the gradients at and beside Sn and Te. In our tests it moved some heavy elements' by next to nothing, and Bi's in Bi₂Se₃ by over half.", "The remaining notes are on the crystal's structure and ground state.", "The ground state's two gaps alone don't show whether spin–orbit coupling has inverted the bands.", "With spin–orbit coupling a gap in r²SCAN+rVV10 is usually too narrow, unless the bands are inverted, so it needn't be nearer the real one than the gap without."], "caution": "The crystal's structure or ground state is in some doubt; see the notes after the results.", "structure": {"cell": {"a": 4.469, "c": 11.078}, "sites": [["Sn", "3a", 0, 0, 0], ["Te", "3a", 0, 0, 0.4852]], "relaxed_in": "r²SCAN+rVV10", "starting_structure": "a calculated one from the Open Quantum Materials Database"}, "values": {"sites": {"Sn": {"isomer_shift_mm_per_s": 3.47, "quadrupole_splitting_mm_per_s": 0.07, "Vzz_1e21_V_per_m2": -0.79, "asymmetry": 0, "Vzz_axis": "along c"}}}, "ground_state": {"method": "r²SCAN+rVV10", "program": "dft", "energy_above_hull_meV_per_atom": 0, "magnetic_order": "none"}, "notes_on_the_results": {"notes": ["By Löwdin's projections, Sn's valence shell holds 1.88 s and 1.98 p electrons, of which the p orbital along the axis of Vzz holds 0.67 electrons, and the two across it 0.66 each on average. These counts move charge from anions to cations, so they compare only between sites with like neighbours, and to about 0.03 electron. In our tests an imbalance of under 0.2 electron followed the gradient poorly. In a few test crystals an s electron was worth about +3.6 mm/s of shift, and a p electron −0.4.", "The remaining notes are on the crystal's structure and ground state.", "In r²SCAN+rVV10, a gap as narrow as this crystal's is often half the real one, or less."]}, "run_times": {"this_property": ["r²SCAN+rVV10 single point with electric field gradients (2 atoms, 9×9×9 k-mesh): 4 s on 4 vCPUs (AMD EPYC).", "r²SCAN+rVV10 single point (2 atoms, 9×9×9 k-mesh): 4 s on 4 vCPUs (AMD EPYC).", "Together these used 32 vCPU-seconds."]}}